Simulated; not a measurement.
{"formula": "In3Sn2", "space_group": "R-3m", "property": "orbital make-up of the electronic states", "method": {"name": "r²SCAN, with Löwdin's projections of the states", "program": "our DFT code", "known_error": "In our tests on 61 crystals, our DFT code and VASP agreed within 0.05 eV on a centre and 1 point on a share nine times in ten, but another choice of orbitals often changes a share by 10 to 60% of itself, and typically moves a centre by 0.1 eV, or by 0.3 for an early metal's d and 0.7 for a metal's p."}, "notes": ["Our DFT code projects the states on free atoms' orbitals, made orthogonal by Löwdin's method, and our own script averages over energy, so counts and shares are approximate.", "A shell's centre is the mean energy of the middle 80% of its filled states, over all its element's atoms, and its marks are the means around their 10% and 90% points. Its count includes its share of the bonds, so a formally empty shell has one too.", "Energies are from the Fermi level, and states are counted down to −17 eV. A shell may have gaps between its marks, so its centre is a mean and needn't be a level. Weight in a distant band can pull a mark far out, and the centre too.", "Densities of states are of both spins, and are converged to about 5%, except beside narrow peaks and in dips. Those at the Fermi level are averaged over about 0.1 eV, so beside a steep edge they take in its tail.", "The rest of the states lies in shells that aren't named, such as most elements' outer s, or in no orbital, as between the atoms.", "These states are calculated without spin–orbit coupling, which would split In 5p and Sn 5p.", "The remaining notes are on the crystal's structure and ground state.", "r²SCAN puts grey tin, the reference for Sn, about 0.1 eV per atom too far below white tin, the metal (against the real difference in Mehl et al., arXiv:2010.07168). So a metal's formation energy can be about 0.1 eV too high for each Sn atom, as our fit to measured intermetallics also finds, with a wide scatter. That changes its energy above the hull only where elemental Sn is a competing phase."], "structure": {"cell": {"a": 3.342, "c": 41.536}, "sites": [["In", "3a", 0, 0, 0], ["In", "6c", 0, 0, 0.4], ["Sn", "6c", 0, 0, 0.1996]], "relaxed_in": "r²SCAN", "starting_structure": "a calculated one from the Alexandria database"}, "values": {"filled_shells": {"In 5s": {"electrons_per_atom": 1.3, "centre_eV": -4.41, "lower_mark_eV": -8.2, "upper_mark_eV": -1.0}, "In 5p": {"electrons_per_atom": 1.7, "centre_eV": -3.69, "lower_mark_eV": -8.1, "upper_mark_eV": -0.5}, "Sn 5s": {"electrons_per_atom": 1.7, "centre_eV": -6.45, "lower_mark_eV": -10.0, "upper_mark_eV": -1.8}, "Sn 5p": {"electrons_per_atom": 2.3, "centre_eV": -3.36, "lower_mark_eV": -8.5, "upper_mark_eV": -0.5}}, "states_at_the_fermi_level_per_eV_per_atom": 0.49, "mean_states_per_eV_per_atom_in_ranges_from_the_fermi_level": {"−1.5 to 0 eV": 0.46, "−0.3 to 0 eV": 0.52, "0 to 0.3 eV": 0.46, "0 to 1.5 eV": 0.49}, "shares_at_the_fermi_level_percent": {"In 5p": 38, "Sn 5p": 35, "In 5s": 17, "Sn 5s": 7, "the rest": 3}, "states_at_the_fermi_level_per_eV_per_atom_of_its_element": {"In 5s": 0.14, "In 5p": 0.31, "Sn 5s": 0.092, "Sn 5p": 0.43}}, "ground_state": {"method": "r²SCAN", "program": "our DFT code", "energy_above_hull_meV_per_atom": 111, "magnetic_order": "none"}, "notes_on_the_results": {"notes": ["Within 1.5 eV of the Fermi level the density of states, per eV and atom and averaged over about 0.1 eV, is highest (0.53) at −0.25 eV. Within 1.5 eV of the Fermi level it is lowest (0.42) at −0.70 eV."]}, "run_times": {"this_property": ["Our DFT code, r²SCAN single point with density of states (5 atoms, 12×12×12 k-mesh, 23×23×23 k-mesh for the density of states): 47 s on 16 vCPUs (Intel Xeon)."]}}